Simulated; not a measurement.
{"formula": "YZn5", "space_group": "P6/mmm", "property": "relaxed structure and formation energy", "method": {"name": "r²SCAN", "program": "our DFT code", "known_error": "On alloys and other crystals with few anions or none in our tests, it missed measured formation enthalpies by 0.05 eV per atom and volumes by 1.5% on average. Its competing phases and elements may have used any of our builds. Put on one zero, their energies agreed within 0.13 meV per atom in nine of ten, but about one magnetic run in fifty ended in another state."}, "notes": ["A learned potential took the relaxation's first steps, and DFT finished it. No distortion of lower symmetry was looked for, except any that an order of spins or orbitals brings, so the crystal may be unstable against one.", "The hull is built from a list of measured and predicted phases of these elements, in the same method. Most of those were relaxed by a learned potential and then loosely by DFT, which in a few left the potential's cell as it was.", "In our tests the cohesive energies of 22 transition metals missed by 0.4 eV per atom on average, and a compound carries its elements' errors in proportion.", "The states at the Fermi level are averaged over about 0.1 eV.", "A label such as Zn1 counts that element's sites, in the structure's order.", "The formation energy is relative to hcp Y (ferromagnetic in r²SCAN, unlike the real metal; the moments lower that metal by about 40 meV per Y atom) and hcp Zn."], "values": {"formation_energy_eV_per_atom": -0.345, "energy_above_hull_meV_per_atom": 0, "cohesive_energy_eV_per_atom": 2.26, "band_gap_eV": 0.0, "states_at_fermi_level_per_eV_per_atom": 0.3, "unenhanced_sommerfeld_coefficient_mJ_per_K2_per_mol_of_atoms": 0.7, "density_g_per_cm3": 6.95, "volume_Å3_per_atom": 16.55, "magnetic_order": "none", "dimensions_of_bonding": 3, "is_polar": false, "nearest_neighbours_Å": {"Zn–Zn": 2.56, "Y–Zn": 3.04}, "neighbours": {"Y": "18 Zn (6 at 3.04 and 12 at 3.35 Å)", "Zn1": "9 Zn (6 at 2.56 and 3 at 3.04 Å) and 3 Y at 3.04 Å", "Zn2": "8 Zn (4 at 2.56 and 4 at 2.64 Å) and 4 Y at 3.35 Å [icosahedron]"}, "lowest_mixture_of_other_formulas": [{"formula": "Y3Zn22", "space_group": "I4_1/amd", "share_of_atoms": 0.505, "formation_energy_eV_per_atom": -0.3, "structure_is_by_analogy": true}, {"formula": "Y3Zn11", "space_group": "Immm", "share_of_atoms": 0.495, "formation_energy_eV_per_atom": -0.381, "structure_is_from": "the Materials Project"}], "energy_above_that_mixture_meV_per_atom": -5}, "measured": ["Measured: volume 17.00 Å³/atom (diffraction)."], "structure": {"cell": {"a": 5.274, "c": 4.122}, "sites": [["Y", "1a", 0, 0, 0], ["Zn", "2c", "1/3", "2/3", 0], ["Zn", "3g", 0.5, 0, 0.5]], "relaxed_in": "r²SCAN", "before_relaxation": {"source": "a calculated one from the Materials Project", "space_group": "P6/mmm", "cell": {"a": 5.246, "c": 4.173}, "sites": [["Y", "1a", 0, 0, 0], ["Zn", "2c", "1/3", "2/3", 0], ["Zn", "3g", 0.5, 0, 0.5]]}}, "repeats": [{"of": "relaxation and ground state", "report": ["VASP relaxed YZn₅ again in r²SCAN, from our DFT code's structure but with its own starting spins, with VASP's own PAW files and energies of the elements. Our DFT code's values are in brackets.", "It has space group P6/mmm, with a = 5.275 Å (5.274 Å), c = 4.128 Å (4.122 Å).", "Formation energy: −0.350 eV per atom (−0.345).", "Volume: 16.58 Å³ per atom (16.55).", "Gap: 0.00 eV (0.00)."], "run_times": {"this_calculation": ["The learned potential PET-OMat, finite-difference Hessian to precondition DFT's relaxation, 2 runs (6 atoms): 8 to 9 s each on 4 vCPUs (AMD EPYC)."]}}], "notes_on_the_results": {"notes": ["Another structure of this formula, one from the Materials Project in space group P6_3/mmc, lies 18 meV per atom above the crystal.", "The relaxed crystal is itself among the listed phases, one from the Materials Project, and the Materials Project or the COD lists a sample in its space group.", "No lower state came from starting with parallel or opposed spins."]}, "run_times": {"relaxation_and_ground_state": ["Our DFT code, r²SCAN single point, 10 runs: from 6 s (6 atoms, 441 k-points, light settings) to 14 s (6 atoms, 441 k-points, spin-polarised, light settings) on 4 vCPUs (AMD EPYC), summing to 92 s.", "Our DFT code, r²SCAN single point, 2 runs (12 atoms, spin-polarised, light settings): 9 s (240 k-points) and 12 s (216 k-points) on 16 vCPUs (AMD EPYC).", "Our DFT code, r²SCAN relaxation (6 atoms, 441 k-points, 5 steps): 9 s on 4 vCPUs (AMD EPYC).", "Our DFT code, r²SCAN relaxation (6 atoms, 1,200 k-points, 4 steps): 8 s on 16 vCPUs (AMD EPYC).", "Our DFT code, r²SCAN single point with band energies (6 atoms, 640 k-points, bands at 209 k-points): 12 s on 4 vCPUs (AMD EPYC).", "Together these used 15 vCPU-minutes."]}}